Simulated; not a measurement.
{"formula": "CsNpV2O8", "space_group": "C2/m", "property": "effective masses", "method": {"name": "r²SCAN without spin–orbit coupling or phonons, as the bare bands' conductivity masses, averaged over each edge's carriers at 300 K", "program": "The DFT code and BoltzTraP2 26.3.1"}, "notes": ["A carrier's mass is the harmonic mean over directions.", "The distance to the next band is the least at one k-point, among the states within 0.1 eV of the edge.", "A density-of-states mass is that of one band with both spins which would hold as many carriers.", "The moments are held in their order, which a real crystal may have lost at 300 K. Another order, even of nearly the same energy, can halve or double a heavy mass.", "Values are capped at 50 mₑ. A heavier mass is only rough, and the interpolation's noise can make it far too light.", "In reality an actinide's 5f bands are much changed by spin–orbit coupling and by correlation, which are left out, so the figures for any edge that is made of them are only a rough guide.", "Coordinates of k are in the reciprocal axes of the conventional cell.", "The remaining notes are on the crystal's structure and ground state.", "A partly filled 5f shell has several states in r²SCAN, and a calculation can end in one that is up to 0.1 eV per atom above the lowest, with another gap and another ranking of the magnetic orders.", "The ground state's moments on neptunium are the spins alone, without the orbital moments that spin–orbit coupling brings. The real moments on neptunium, and their order, may be quite different, or they may vanish.", "r²SCAN puts the filled 5f levels of neptunium too high and the empty ones too low, so the real gap may be much wider than r²SCAN's, as it was by 1.5 to 2 eV in our tests of three dioxides.", "r²SCAN can choose the wrong magnetic order, or give one to a crystal that really has none."], "caution": "Some of these results are doubtful; see the notes after them.", "values": {"electron_mass_mₑ": 3.0, "electron_masses_by_direction_mₑ": {"along b": 1.6, "along a": 2.6, "along c": "over 50"}, "electron_density_of_states_mass_mₑ": 3.7, "effective_density_of_conduction_states_at_300_K_per_cm3": 1.8e+20, "conduction_bottom_at": "zone-boundary point k = (0, 0, 0.5)", "distance_to_the_next_conduction_band_of_its_spin_eV": 0.0, "distance_to_the_conduction_bottom_of_the_other_spin_eV": 0.48, "hole_mass_mₑ": 4.4, "hole_masses_by_direction_mₑ": {"along b": 1.9, "along a": 6.8, "along c": "over 50"}, "hole_density_of_states_mass_mₑ": 4.5, "effective_density_of_valence_states_at_300_K_per_cm3": 2.4e+20, "valence_top_at": "Γ", "distance_to_the_next_valence_band_of_its_spin_eV": 0.47, "distance_to_the_valence_top_of_the_other_spin_eV": 1.66}, "structure": {"cell": {"a": 10.079, "b": 5.777, "c": 8.281, "beta": 89.17}, "sites": [["Cs", "2a", 0, 0, 0], ["Np", "2c", 0, 0, 0.5], ["V", "4i", 0.3328, 0, 0.723], ["O", "4i", 0.1717, 0, 0.6575], ["O", "4i", 0.3327, 0, 0.9176], ["O", "8j", 0.0836, 0.2508, 0.3469]], "relaxed_in": "r²SCAN", "starting_structure": "a calculated one from the Alexandria database"}, "ground_state": {"method": "r²SCAN", "program": "dft", "energy_above_hull_meV_per_atom": 10, "magnetic_order": "ferromagnetic", "kind_of_order_is_decided_in_this_method": false}, "notes_on_the_results": {"notes": ["The conduction band comes within 0.02 eV of its bottom at Γ too.", "Electrons, whose edge lies at the zone-boundary point k = (0, 0, 0.5): 1.63 mₑ along b, 2.58 along a and 700 along c, with a harmonic mean of 3.00. Their band comes within 0.02 eV of that edge at Γ, where the gap counts as direct. Their density-of-states mass, that of one band with both spins which would hold as many carriers as all their valleys do, is 3.74 mₑ. At the edge's own wavevector, the next band of its spin lies 0.02 eV higher. Among the states within 0.1 eV of the edge, that vertical distance falls to zero. The other spin's edge lies about 0.48 eV higher.", "Holes, whose edge lies at Γ: 1.90 mₑ along b, 6.77 along a and 750 along c, with a harmonic mean of 4.44. Their density-of-states mass, that of one band with both spins which would hold as many carriers as all their valleys do, is 4.49 mₑ. At the edge's own wavevector, the next band of its spin lies 0.67 eV lower. Among the states within 0.1 eV of the edge, that vertical distance falls to about 0.47 eV. The other spin's edge lies about 1.66 eV lower.", "The gap of these bands, 0.80 eV, is well under HSE06's, 2.60, so their edges may be other states than the real ones, or have other shapes.", "The remaining notes are on the crystal's structure and ground state.", "The crystal's relaxation moved far from the starting structure.", "The magnetic order is undecided, since the lowest states are too close to rank with confidence."], "on_the_method": {"known_error": "We have no test on magnets or on bands as narrow as its holes', whose masses depend strongly on the functional, and whose real carriers often hop as small polarons."}}, "run_times": {"this_property": ["r²SCAN single point with band energies, 6 runs (12 atoms, 192 k-points, spin-polarised): from 19 s (bands at 2 k-points) to 84 s (bands at 320 k-points) on 16 vCPUs, summing to 4.3 min.", "BoltzTraP2, band interpolation and Boltzmann transport (12 atoms, 5 bands, 504 irreducible k-points): 10 s on 4 vCPUs (AMD EPYC).", "Together these used 70 vCPU-minutes."]}}